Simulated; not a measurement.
{"property": "adsorption energy", "adsorbate": "Ru(C6H6)(chd)", "adsorbate_name": "(benzene)(1,3-cyclohexadiene)ruthenium", "adsorbate_formula": "C12H14Ru", "surface": "bare W(110)", "series": ["Adsorption of compounds of Ru on bare W(110), changing the ligands", "Adsorption of Ru(C6H6)(chd) on the close-packed faces of bare metals, changing the metal", "Adsorption of Ru(C6H6)(chd) on the metals, nitrides and oxides that meet in selective deposition, changing the surface"], "definition": "The energy of the slab with one adsorbate, less those of the relaxed clean slab and the free adsorbate, so that a negative one means binding. It has no zero-point, thermal or spin–orbit term.", "method": "Plane-wave PAW DFT, with a dipole correction and Gaussian smearing of 0.2 eV, extrapolated to none. r²SCAN+rVV10 relaxed the slabs at a cutoff of 570 eV with a Γ-centred 3×3 mesh. rev-vdW-DF2 and vdW-DF2 each relaxed the lowest structure and its references again, with no search of its own (so a looser form may be lower in it) and with the slab scaled to its own lattice, at 510 eV (570 for vdW-DF2). The free adsorbate is in a box, at Γ with 0.01 eV of smearing, relaxed from a conformer that the learned potential OrbMol chose. The DFT code's cutoffs are the middle of a smooth edge, and its single points have its search for lower electronic states. The slab's runs have no spin, and that with the adsorbate was tested for a magnetic state.", "slab": "The slab was cut from the bulk crystal, with 4 atomic layers. The lowest 2 are held at the bulk's places. Its cell has 64 W, and one adsorbate on one side, which is 0.88 per nm².", "search": "The learned potential PET-MAD with D3 and another learned potential proposed poses from 240 starts and 48 further moves. DFT took a few steps in 14 trials, and went on to relax 2. The search was for the whole molecule, and didn't look for its reactions, whose products may lie much lower. A further search with PET-MAD, from 80 more starts, let the molecule's ligands slip on its metal, and DFT's trials include its best whole poses. Starts were put in contact, so a barrier may lie between the gas and a structure here.", "known_errors": "Against 16 measured energies of NH₃ and small organic molecules on Cu, Ag, Au and Pt, r²SCAN+rVV10 failed our check. It missed them by 0.22 eV on average (31% of their mean), always binding too strongly, and changes between like cases by 0.22 eV (42%). The other methods' errors in the energies were 11% in rev-vdW-DF2, 34% in vdW-DF2 and 55% in RPBE (4 cases). None of those adsorbates had Ru. Against the RPA on its own structures, on Cu, Ru, Mo and TiN, r²SCAN+rVV10 bound molecules more strongly by 0.42 eV on average (44%, in 38 cases), and atoms and radicals by 0.45 eV (12%, in 17). rev-vdW-DF2 did so by 21% and 13%. In 70 random cases, two searches that were at least as thorough as this one differed by over 0.05 eV in five (by up to 1.2 eV, or about 50%), and in a sixth only one of them found a minimum with the molecule whole. So a lower structure is missed in a few per cent or more. In 25 cases, 1.3 to 2 times the area moved the energy by 0.02 eV on average (1%), and 0.19 at most. On ten metallic faces two more held layers moved CO's and O's energies by 0.06 eV on average (2%), and by 0.13 at most.", "notes": ["A ligand has slipped or loosened, so that 4 of the molecule's 10 Ru–C bonds are still near a normal length."], "doubts": ["Some of these results are doubtful; see the notes after them."], "adsorption_energy_eV": {"r²SCAN+rVV10": -5.85, "rev-vdW-DF2": -5.23, "vdW-DF2": -2.91}, "agreement": "The 3 functionals agree on the sign. They span 2.94 eV, or 50% of r²SCAN+rVV10's value.", "in_r²SCAN+rVV10": {"geometry": {"about": "A bond here is a distance within 0.4 Å of the sum of two covalent radii, or 0.3 Å with H.", "binding": "Its Ru is bonded to 4 W of the surface; 3 of its C are each bonded to 1 W of the surface; 3 of its C are each bonded to 2 W of the surface; 1 of its C is bonded to 3 W of the surface; 2 of its H are each bonded to 1 W of the surface. Within the adsorbate 6 Ru–C bonds opened.", "bonds_to_the_surface": {"adsorbate Ru (which had bonds to 10 C) to surface W": {"ang": [2.36, 2.61, 2.86, 2.93], "bond_index_ICOBI": [1.06, 0.54, 0.24, 0.24]}, "adsorbate C (which had bonds to 2 C, 1 H and 1 Ru) to surface W": {"ang": [2.13, 2.2, 2.28, 2.28, 2.32, 2.4, 2.45, 2.46, 2.48, 2.49, 2.7, 2.78], "bond_index_ICOBI": [0.53, 0.46, 0.49, 0.38, 0.34, 0.29, 0.21, 0.25, 0.23, 0.23, 0.15, 0.14]}, "adsorbate H (which had bonds to 1 C) to surface W": {"ang": [2.05, 2.22], "bond_index_ICOBI": [0.07, 0.05]}}, "height_of_its_lowest_C_over_the_outermost_W_ang": 1.87, "its_most_changed_bonds_free_and_adsorbed_ang": {"Ru–C": [[2.24, 4.485], [2.211, 4.314], [2.158, 3.606], [2.213, 3.528]], "C–C": [[1.419, 1.519], [1.413, 1.491], [1.412, 1.483], [1.418, 1.485]], "C–H": [[1.088, 1.137], [1.093, 1.127], [1.083, 1.115], [1.084, 1.103]]}, "largest_move_in_the_slab_but_for_H_ang": {"W": 0.15}, "shortest_distance_to_its_periodic_images_ang": 2.08}, "parts_of_the_energy_eV": {"straining_the_slab": 0.49, "straining_the_adsorbate": 8.85, "between_its_periodic_images_without_the_slab": 0.0, "joining_the_two_in_those_shapes": -15.19}, "rVV10's_term_within_the_whole_eV": -1.42, "bader_charges_e": {"net_on_the_adsorbate's_atoms": -2.32, "at_its_closest_bonds_before_and_after": {"adsorbate Ru (which had bonds to 10 C)": [0.68, -0.07], "adsorbate H (which had bonds to 1 C)": [-0.02, -0.02], "adsorbate C (which had bonds to 2 C, 1 H and 1 Ru)": [-0.08, -0.24], "surface W": [-0.06, 0.26]}}, "dipole_of_the_free_adsorbate_debye": 1.5, "work_function_clean_and_covered_eV": [4.99, 3.59], "d_band_centre_of_the_clean_site_from_the_fermi_level_eV": {"W": 0.0}, "other_relaxed_structures": [{"binding": "Its Ru is bonded to 4 W of the surface; 4 of its C are each bonded to 2 W of the surface; 2 of its H are each bonded to 1 W of the surface. Within the adsorbate 2 Ru–C bonds opened.", "closest_bonds": ["adsorbate Ru (which had bonds to 10 C) to surface W, 2.62 Å", "adsorbate Ru (which had bonds to 10 C) to surface W, 2.73 Å"], "energy_from_the_same_zero_eV": -3.72}], "structure": {"about": "In Å, from the slab's nearest atom, with z along the outward normal.", "cell_ang": [[10.951, 0.0, 0.0], [-3.65, 10.325, 0.0], [0.0, 0.0, 28.0]], "adsorbate": ["Ru 2.87 -3.84 1.93", "C 7.18 -3.79 2.15", "C 7.12 -5.25 2.22", "C 5.79 -5.83 1.91", "C 4.63 -5.06 2.53", "C 4.82 -3.71 2.94", "C 5.96 -2.96 2.35", "H 8.11 -3.37 2.53", "H 7.78 -5.78 2.90", "H 5.75 -6.91 2.20", "H 4.01 -5.71 3.14", "H 4.58 -3.44 3.97", "H 6.17 -2.02 2.84", "C 1.84 -0.59 2.77", "C 2.13 -1.50 3.96", "C 1.95 -2.97 3.65", "C 0.87 -3.35 2.79", "C 0.01 -2.34 2.15", "C 0.63 -1.02 1.94", "H 1.69 0.44 3.10", "H 2.79 -0.58 2.16", "H 3.13 -1.30 4.35", "H 1.42 -1.23 4.76", "H 2.17 -3.63 4.49", "H 0.41 -4.33 2.94", "H -1.06 -2.32 2.42", "H -0.20 -0.24 2.02"], "nearest_atoms_of_the_slab": ["W 0.00 0.00 0.00", "W 7.32 -5.20 0.10", "W 0.90 -2.61 0.16", "W 2.80 0.00 0.02", "W 6.39 -2.61 0.14", "W 4.54 -5.22 0.05", "W 5.51 -7.74 0.02", "W 3.68 -2.59 0.10", "W -1.77 -2.61 0.04", "W 1.80 -5.25 0.01", "W -2.73 -0.04 -0.01", "W -0.89 -5.24 -0.04", "W 8.26 -7.79 0.02", "W 5.49 -0.02 0.00", "W -0.92 2.54 -0.02"]}}, "as_the_other_functionals_relaxed_it": {"rev-vdW-DF2": {"lattice_longer_by_percent": 0.3, "binding": "Its Ru is bonded to 4 W of the surface; 3 of its C are each bonded to 1 W of the surface; 3 of its C are each bonded to 2 W of the surface; 1 of its C is bonded to 3 W of the surface; 1 of its H is bonded to 1 W of the surface. Within the adsorbate 6 Ru–C bonds opened.", "bond_from_its_Ru_to_W_ang": 2.38}, "vdW-DF2": {"lattice_longer_by_percent": 2.7, "binding": "Its Ru is bonded to 4 W of the surface; 5 of its C are each bonded to 1 W of the surface; 1 of its C is bonded to 2 W of the surface; 1 of its H is bonded to 1 W of the surface. Within the adsorbate 6 Ru–C bonds opened.", "bond_from_its_Ru_to_W_ang": 2.43}}, "orbital_levels_from_the_vacuum_eV": {"about": "An empty level within 1.2 eV of the vacuum is left out.", "r²SCAN+rVV10": {"free_adsorbate": {"highest_filled": -4.54}}}, "notes_on_the_results": {"doubts": ["It counts as whole, but has 6 Ru–C bonds stretched by over 18%, and so has gone part of the way to a reaction."]}, "runs_below": "They are those on the slab with its adsorbate, and any that ran out of memory. The references' had like inputs, and are left out with their warnings. The first steps were stopped after six on purpose, which the DFT code can call a failure.", "run_times": ["relaxations with a learned potential, and not DFT (91 atoms): 35 s on one shared H100.", "search for poses with the learned potential PET-MAD-S 1.6.0 and D3, 2 runs (91 atoms): 947 to 1,325 s each on 16 vCPUs (AMD EPYC).", "r²SCAN+rVV10 first steps from several poses in the DFT code, 4 runs (91 atoms): 1,217 to 3,139 s each on 8 vCPUs (AMD EPYC, Intel Xeon).", "r²SCAN+rVV10 relaxation, 3 runs (91 atoms): 795 to 1,084 s each on 8 vCPUs (AMD EPYC, Intel Xeon).", "r²SCAN+rVV10 single point (91 atoms): 985 s on 16 vCPUs (AMD EPYC).", "r²SCAN+rVV10 single point (91 atoms): 692 s on 8 vCPUs (Intel Xeon).", "run in the DFT code that needed more memory: 329 s on 8 vCPUs (AMD EPYC).", "rev-vdW-DF2 relaxation (91 atoms): 1,009 s on 8 vCPUs (AMD EPYC).", "rev-vdW-DF2 single point (91 atoms): 235 s on 8 vCPUs (Intel Xeon).", "vdW-DF2 relaxation (91 atoms): 1,787 s on 8 vCPUs (Intel Xeon).", "vdW-DF2 single point (91 atoms): 86 s on 16 vCPUs (Intel Xeon)."]}